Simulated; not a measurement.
{"formula": "BAs", "space_group": "F-43m", "property": "vacancy", "of": {"defect": "As vacancy", "charge": 0}, "method": {"name": "r²SCAN supercell, relaxed in a fixed cell", "program": "dft", "known_error": "In 25 pure metals the vacancy's energy was 0.3 eV from the measured one on average and up to 1.1 eV off, and five vacancies other than O's in compounds with a gap were 0.2 to 1.1 eV too low; no alloy or metallic compound was checked, and of magnetic compounds only two oxides, whose O vacancies were 0.3 and 0.9 eV too high."}, "notes": ["It is in a supercell of 60 atoms that repeats every 10.1 Å.", "Only the neutral defect was calculated, though in a crystal with a gap a charged one may cost less.", "The remaining notes are on the crystal's structure and ground state.", "The gap in r²SCAN is typically 20 to 30% too narrow, by our tests."], "caution": "Some of these results are doubtful; see the notes after them.", "structure": {"cell": {"a": 4.784}, "sites": [["B", "4a", 0, 0, 0], ["As", "4c", 0.25, 0.25, 0.25]], "relaxed_in": "r²SCAN", "starting_structure": "a measured one from the Crystallography Open Database"}, "values": {"formation_energy_with_its_atom_put_in_its_element_eV": 5.84, "the_same_with_no_atom_moved_eV": 6.13, "element_as": "black As (space group Cmce, not its usual form)", "change_of_net_moment_muB": 1.0}, "ground_state": {"method": "r²SCAN", "program": "dft", "energy_above_hull_meV_per_atom": 19, "magnetic_order": "none"}, "notes_on_the_results": {"notes": ["Relaxing moves the nearest atoms: 4 B by 0.11 Å outwards on average.", "The crystal's gap in r²SCAN is 1.38 eV, and the vacancy leaves 1.0 electrons in it, about 0.6 eV above the valence band (from 0.4 to 1.0 eV in this cell), and 3.0 empty states in it, about 1.0 eV above the valence band (from 0.4 to 1.3 eV in this cell).", "A learned potential (PET-OMat) gave DFT its first guess, and found no other low minimum by pushing the atoms around this vacancy.", "The crystal lies above a mixture that has elemental As, so As's chemical potential in it may be above the element's, which would raise the energy by as much."]}, "run_times": {"this_property": ["The learned potential PET-OMat, relaxations of a supercell with a vacancy (59 atoms, 1 defect position): 25 s on 16 vCPUs (Intel Xeon).", "r²SCAN relaxation in a fixed cell, 3 runs (8 k-points): from 2.1 min (60 atoms, 4 steps) to 3.3 min (59 atoms, spin-polarised, 6 steps) on 16 vCPUs (AMD EPYC), summing to 8.0 min.", "r²SCAN single point, 4 runs (59 atoms, spin-polarised): from 49 s (8 k-points) to 6.2 min (3×3×3 k-mesh) on 16 vCPUs, summing to 9.1 min.", "r²SCAN single point, 2 runs (2 atoms): 2 s (240 k-points) and 3 s (810 k-points) on 4 vCPUs (AMD EPYC).", "Together these used 4.7 vCPU-hours.", "Its runs, timed or not, include those on the perfect crystal, but not any shared ones behind its element's energy."]}}